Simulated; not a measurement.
{"formula": "In5S5Cl", "space_group": "P2_1/m", "property": "elastic stiffness", "method": {"name": "r²SCAN, from the stresses under strains of about 1% with the atoms relaxed, at 0 K", "program": "dft", "known_error": "In our tests of r²SCAN on semiconductors and insulators without moments, the bulk modulus was typically 6% from the measured one (167 crystals), and the shear modulus 4%, mostly too high (57)."}, "notes": ["The constants are the independent ones, in Voigt's notation, with x along a and y in the plane of a and b.", "The first three moduli are a polycrystal's, as Hill's means of Reuss's and Voigt's bounds, and they give the sound speeds and the Debye temperature. The hydrostatic bulk modulus is a single crystal's, in the limit of zero pressure. The minimum conductivity is Cahill's estimate of what vibrations alone would carry in the same solid fully disordered, at high temperature, and isn't the crystal's.", "An elastically stable crystal can still have unstable vibrations.", "The remaining notes are on the crystal's structure and ground state.", "The gap in r²SCAN is typically 20 to 30% too narrow, by our tests."], "structure": {"cell": {"a": 8.979, "b": 3.932, "c": 15.253, "beta": 93.8}, "sites": [["In", "2e", 0.0429, 0.25, 0.1445], ["In", "2e", 0.1365, 0.25, 0.5635], ["In", "2e", 0.3665, 0.25, 0.3428], ["In", "2e", 0.6569, 0.25, 0.9457], ["In", "2e", 0.7622, 0.25, 0.2089], ["S", "2e", 0.0344, 0.25, 0.4005], ["S", "2e", 0.1665, 0.25, 1.0008], ["S", "2e", 0.3175, 0.25, 0.6998], ["S", "2e", 0.5348, 0.25, 0.0991], ["S", "2e", 0.791, 0.25, 0.7977], ["Cl", "2e", 0.673, 0.25, 0.4925]], "relaxed_in": "r²SCAN", "starting_structure": "a measured one from the Crystallography Open Database"}, "values": {"bulk_modulus_GPa": 37.5, "shear_modulus_GPa": 19.3, "young_modulus_GPa": 49.5, "poisson_ratio": 0.28, "elastically_stable": true, "elastic_constants_GPa": {"C11": 71.5, "C12": 23.0, "C13": 23.1, "C22": 82.4, "C23": 28.4, "C33": 47.0, "C44": 26.5, "C55": 15.8, "C66": 18.4, "C15": -2.1, "C25": 0.2, "C35": 6.8, "C46": -1.2}, "density_g_per_cm3": 4.76, "hydrostatic_bulk_modulus_GPa": 36.1, "bulk_modulus_bounds_GPa": [36.1, 38.9], "shear_modulus_bounds_GPa": [18.1, 20.6], "universal_anisotropy_index": 0.76, "bulk_over_shear_modulus": 1.94, "young_moduli_along_x_y_z_GPa": [57.2, 63.2, 30.3], "linear_compressibilities_along_x_y_z_per_TPa": [7.21, 4.71, 15.7], "longitudinal_sound_speed_km_per_s": 3.65, "transverse_sound_speed_km_per_s": 2.02, "mean_sound_speed_km_per_s": 2.25, "debye_temperature_K": 230, "minimum_lattice_thermal_conductivity_W_per_m_K": 0.51}, "ground_state": {"method": "r²SCAN", "program": "dft", "energy_above_hull_meV_per_atom": 7, "magnetic_order": "none"}, "run_times": {"this_property": ["r²SCAN relaxation in a fixed cell for the elastic constants, 9 runs (22 atoms, 36 k-points): from 12 s (1 step) to 42 s (7 steps) on 16 vCPUs (AMD EPYC), summing to 4.7 min."]}}